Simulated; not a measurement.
{"formula": "Cs2Tl2TeSe2", "space_group": "C2/m", "property": "band gap", "method": {"name": "HSE06, without phonons or spin–orbit coupling, but for the values that name the coupling", "program": "dft", "known_error": "In our tests on 27 semiconductors to which it gave under 1 eV, HSE06 missed the measured gap by 0.2 eV on average."}, "notes": ["HSE06's band edges were sought on its k-mesh, at points where the ground state's bands lie at or near their edges, and where its own levels pointed to a narrower gap. So a place that symmetry doesn't fix is usually taken from those bands, and is only rough.", "The change that spin–orbit coupling makes to the gap is from HSE06 made self-consistent with it.", "Coordinates of k are in the reciprocal axes of the conventional cell."], "values": {"band_gap_eV": 0.69, "gap_type": "indirect", "valence_top_at": "near k = (0, 0.22, 0.5)", "conduction_bottom_at": "near k = (0.24, 0, 0.04)", "least_direct_gap_eV": 0.95, "least_direct_gap_at": "near k = (0.24, 0, 0.04)", "band_gap_with_spin_orbit_eV": 0.68, "least_direct_gap_with_spin_orbit_eV": 0.88}, "structure": {"cell": {"a": 15.301, "b": 4.471, "c": 9.968, "beta": 122.5}, "sites": [["Cs", "4i", 0.453, 0, 0.2636], ["Tl", "4i", 0.197, 0, 0.3097], ["Te", "2a", 0, 0, 0], ["Se", "4i", 0.1601, 0, 0.5703]], "relaxed_in": "r²SCAN+rVV10", "starting_structure": "a calculated one from the Alexandria database"}, "ground_state": {"method": "r²SCAN+rVV10", "program": "dft", "energy_above_hull_meV_per_atom": 65, "band_gap_eV": 0.49, "band_gap_with_spin_orbit_eV": 0.46, "magnetic_order": "none"}, "notes_on_the_results": {"notes": ["The coupling changes the ground state's gap by at most a third, and on average narrows its direct gaps by under a third of the least one, so the bands are taken not to be inverted by it."]}, "run_times": {"this_property": ["HSE06 single point with band energies, 3 runs (7 atoms, bands at 4 k-points): from 17 s (24 k-points) to 29 s (54 k-points) on 16 vCPUs (Intel Xeon), summing to 64 s.", "HSE06+SOC single point with band energies (7 atoms, 36 k-points, bands at 4 k-points): 3.3 min on 16 vCPUs (Intel Xeon).", "Together these used 70 vCPU-minutes."]}}